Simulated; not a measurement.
{"formula": "InAl3As4", "space_group": "P-43m", "property": "a dopant's or impurity's charge states, levels and formation energy", "of": {"defect": "Ga on Al's site"}, "series": ["Guests on Al's site in InAl3As4 (P-43m)", "Ga on Al's site in different crystals"], "results": {"r²SCAN": {"method": {"name": "r²SCAN supercell at one k-point, searched from several starting structures in PBEsol, corrected for its size, and set against HSE06's band edges, with the energies of the states that are stable or nearly so from a larger supercell of 96 atoms", "program": "VASP 6.6.1 for the supercells and the alignment of the band edges, and our DFT code for the host's permittivities, gap in HSE06 and competing phases, with our own scripts for the search, the relaxations and the size correction", "known_error": "As it's run here, against 16 measured levels of s and p elements on a site (12 in Si or Ge), this method was 0.09 eV off on average, or 7% of the gap (34% at worst), where guessing mid-gap is 31% off. That passed our mark. It gave no value for 2 more. The tests of the method as it's run here weren't blind: the calculation, and our rules for which values count, were refined after results on those cases had been seen, though nothing was fitted to them. Formation energies were checked only for 8 interstitial 3d metals in Si, and were 0.43 eV (16%) from measured ones on average, and mostly too low.", "formation_energies": "They are VASP's, all shifted by under 0.01 eV, which is our DFT code's difference from it on single points at a charge of 0, each with its own elements. That is because VASP's PAW files here are lighter."}, "values": {"host_band_gap_in_HSE06_eV": 2.15, "stable_charges": [0], "transition_levels": [], "formation_energy_with_fermi_level_at_valence_band_top_eV": {"0": 0.04}, "formation_energy_with_fermi_level_in_mid_gap_eV": 0.04, "growth_for_these_energies": {"favours_the_defect": "most", "chemical_potentials_from_elements_at_0_K_eV": {"Ga": -0.13, "Al": -0.47}, "in_equilibrium_with": ["the phases into which the crystal would decompose, in its place", "solid GaAs from the Materials Project", "solid AlAs from the Materials Project"]}}, "bader_charges": {"method": "Bader's partition of r²SCAN's density in our DFT code, on VASP's structures and spins, in units of e. They are usually much smaller than formal charges.", "by_the_cell's_charge": {"0": {"guest": 0.79, "atom_that_it_replaces": 2.09, "nearest_neighbours": [{"element": "As", "count": 4, "mean_charge": -1.45, "in_the_perfect_crystal": -1.78}]}}}, "second_code": {"method": "Our DFT code repeated the stable states in r²SCAN as single points on VASP's structures and spins, with its own PAW files and its own energies of the elements. It then searched each for a lower electronic state, with the spin free and the atoms held. The structures, the band edges, any change in a larger supercell and any hydrogen-like estimate are taken from the first calculation, so those aren't checked.", "formation_energy_from_the_elements_in_mid_gap": {"VASP_eV": 0.38, "dft_eV": 0.38, "difference_as_percent": 0.8}, "search_by_charge": {"0": "It found no state more than 0.05 eV lower."}}}, "HSE06": {"method": {"name": "HSE06 supercell at one k-point, with the atoms relaxed from where r²SCAN left them after a search in PBEsol, and corrected for its size, with r²SCAN's changes of energy in a larger supercell of 96 atoms", "program": "Our DFT code, after the semilocal runs in VASP 6.6.1, with our own scripts for the search, the relaxations and the size correction", "known_error": "As it's run here, against 18 measured levels of s and p elements on a site (13 in Si or Ge), this method was 0.08 eV off on average, or 9% of the gap (36% at worst), and mostly too high, where guessing mid-gap is 32% off. That passed our mark. The tests of the method as it's run here weren't blind: the calculation, and our rules for which values count, were refined after results on those cases had been seen, though nothing was fitted to them."}, "values": {"host_band_gap_eV": 2.15, "stable_charges": [0], "transition_levels": []}}, "DD-RSH-CAM": {"method": {"name": "DD-RSH-CAM supercell at one k-point, with the atoms relaxed from where r²SCAN left them after a search in PBEsol, and corrected for its size, with r²SCAN's changes of energy in a larger supercell of 96 atoms", "program": "Our DFT code, after the semilocal runs in VASP 6.6.1, with our own scripts for the search, the relaxations and the size correction", "known_error": "As it's run here, against 16 measured levels of s and p elements on a site (13 in Si or Ge), this method was 0.10 eV off on average, or 10% of the gap (42% at worst), and mostly too high, where guessing mid-gap is 31% off. That passed our mark. It gave no value for 2 more. The tests of the method as it's run here weren't blind: the calculation, and our rules for which values count, were refined after results on those cases had been seen, though nothing was fitted to them."}, "values": {"host_band_gap_eV": 2.26, "stable_charges": [0], "transition_levels": []}}}, "agreement": "The functionals r²SCAN, HSE06 and DD-RSH-CAM agree that this defect stays neutral, with no donor or acceptor level. These results aren't independent: the hybrids start from r²SCAN's structures and spins, or from each other's, and try no other charge, and r²SCAN takes HSE06's band edges.", "formation_energy_from_the_elements_in_mid_gap": {"about": "The guest comes from its element at 0 K, and any atom that it replaces returns to its own, so no compound limits their chemical potentials. The Fermi level is in the middle of HSE06's gap, and each method has its own lowest charge there. The elements have r²SCAN's structures and magnetic orders in each method, but for weak moments and moves worth under 0.05 eV, and any change that r²SCAN found in a larger supercell is added in each. Unless it's noted otherwise, the r²SCAN and rev-vdW-DF2 values are VASP's, shifted by our DFT code's difference from it on single points in r²SCAN. The HSE06 value comes from the same code and supercells as its levels, with no dispersion forces. The rev-vdW-DF2 value comes from single points in VASP on r²SCAN's structures and spins, at each charge within 0.5 eV of the lowest in r²SCAN. HSE06's and rev-vdW-DF2's formation energies haven't been checked against measurements.", "r²SCAN": {"program": "VASP, shifted towards our DFT code", "charge": 0, "energy_eV": 0.38}, "HSE06": {"program": "our DFT code", "charge": 0, "energy_eV": 0.36, "by_charge_with_fermi_level_at_valence_band_top_eV": {"0": 0.36}}, "rev-vdW-DF2": {"program": "VASP, shifted towards our DFT code", "charge": 0, "energy_eV": 0.4}, "agreement": {"on_the_sign": "they agree", "spread_eV": 0.04, "spread_as_percent_of_the_mean_size": 11}}, "explaining_quantities": {"about": "These are for the first supercell, and the charges that came out stable, except those whose energy is only an estimate. Each functional relaxes from the last one's structure, and stops once it's predicted to gain under 8 meV more (16 in r²SCAN, after its first step), so distances may be a few hundredths of an Å off its own minimum, or still the last one's. One k-point can split bonds that should be equal, by as much as 6% for a soft centre in a narrow gap, and so a splitting of that size doesn't show a real distortion. A guest's move off its site may be false too. Orbitals are Kohn–Sham ones at the supercell's one k-point, which misses the band edges, and count from that functional's own valence-band top with no correction for the cell's charge, so they aren't transition levels. The nearest atoms needn't all be bonded.", "host_band_edges_on_r²SCAN's_structure_with_the_mean_potentials_aligned": {"r²SCAN": {"valence_band_top_eV": 0.0, "conduction_band_bottom_eV": 1.87}, "HSE06": {"valence_band_top_eV": -0.21, "conduction_band_bottom_eV": 1.94}}, "host_static_permittivity_in_r²SCAN_principal_values": [11.2, 11.2, 11.2], "r²SCAN": {"moments_and_shares": "within VASP's atomic spheres", "nearest_atoms_of_the_replaced_atom_Å": {"As": [2.47, 2.47, 2.47, 2.47]}, "by_charge": {"0": {"no_atom_moved_in_this_functional": true, "nearest_atoms_Å": {"As": [2.47, 2.47, 2.48, 2.47]}, "guest_off_its_site_Å": 0.0, "largest_move_of_a_host_atom_Å": 0.01, "the_cell's_moment_μB": 0, "highest_filled_orbital": {"eV": -0.43, "percent_on_the_guest": 1}, "lowest_empty_orbital": {"eV": 2.23, "percent_on_the_guest": 9}}}}, "HSE06": {"moments_and_shares": "Hirshfeld's and Voronoi's, in our DFT code", "nearest_atoms_of_the_replaced_atom_Å": {"As": [2.47, 2.47, 2.47, 2.47]}, "by_charge": {"0": {"no_atom_moved_in_this_functional": true, "nearest_atoms_Å": {"As": [2.48, 2.48, 2.48, 2.48]}, "guest_off_its_site_Å": 0.0, "largest_move_of_a_host_atom_Å": 0.01, "the_cell's_moment_μB": 0, "highest_filled_orbital": {"eV": -0.47, "percent_on_the_guest": 1}, "lowest_empty_orbital": {"eV": 2.54, "percent_on_the_guest": 3}}}}, "DD-RSH-CAM": {"moments_and_shares": "Hirshfeld's and Voronoi's, in our DFT code", "nearest_atoms_of_the_replaced_atom_Å": {"As": [2.47, 2.47, 2.47, 2.47]}, "by_charge": {"0": {"no_atom_moved_in_this_functional": true, "nearest_atoms_Å": {"As": [2.47, 2.47, 2.48, 2.47]}, "guest_off_its_site_Å": 0.0, "largest_move_of_a_host_atom_Å": 0.01, "the_cell's_moment_μB": 0, "highest_filled_orbital": {"eV": -0.47, "percent_on_the_guest": 1}, "lowest_empty_orbital": {"eV": 2.63, "percent_on_the_guest": 3}}}}}, "structure": {"host": {"relaxed_in": "r²SCAN", "relaxed_by": "our DFT code", "cell": {"a": 5.781}, "sites": [["In", "1a", 0, 0, 0], ["Al", "3c", 0, 0.5, 0.5], ["As", "4e", 0.2605, 0.2605, 0.2605]], "starting_structure": "an ordered model of a disordered alloy, made by putting other elements into a structure from the Materials Project or the Crystallography Open Database and relaxing it with the learned potential PET-OMat"}, "defect_in_r²SCAN": {"supercell_vectors_Å": [[-5.781, -5.781, 5.781], [-5.781, 5.781, 5.781], [-5.781, 0.0, -11.561]], "the_16_nearest_atoms_from_the_guest_by_charge_Å": {"0": [["As", 1.51, -1.39, -1.39], ["As", -1.5, -1.39, 1.39], ["As", 1.51, 1.39, 1.39], ["As", -1.5, 1.39, -1.39], ["Al", -2.89, -2.89, 0.0], ["Al", 2.89, -2.89, 0.01], ["Al", 2.89, 0.0, -2.89], ["Al", -2.89, 0.0, -2.89], ["Al", -2.89, 0.01, 2.89], ["Al", 2.89, 2.89, 0.0], ["Al", 2.89, 0.0, 2.89], ["In", 0.0, -2.89, -2.89], ["Al", -2.89, 2.89, 0.0], ["In", 0.0, 2.89, -2.89], ["In", 0.0, 2.89, 2.89], ["In", 0.0, -2.89, 2.9]]}}}, "notes": {"on all the methods": ["Charges from +2 to −2 were calculated, in a supercell of 48 atoms whose images lie 10.0 Å apart. There, at one mean-value k-point, away from Γ, VASP relaxed 20 defect structures with PBEsol, and then, with r²SCAN, the best at each charge that the defect held. A relaxation stops, often at its first step in the second functional, once it is predicted to gain under 4 meV more in the first or 8 meV in the second (16 after its first step), and that gain is counted. One that runs out of steps may have up to 50 meV left. The size correction (after Kumagai and Oba) uses a static permittivity of 11.2. Of the structures in PBEsol, 4 began from random distortions, at a charge of 0. Where PBEsol left other forms near the best there, the lowest few were relaxed in r²SCAN too. That stage found no clearly lower state that is counted.", "An electron that might trap itself beside it wasn't sought.", "Only the nearest neighbours are listed, so longer bonds may be left out.", "Every value leaves out spin–orbit coupling, which in r²SCAN narrows the host's gap by 0.10 eV (5%).", "The host was relaxed with its symmetry kept. On a coarser k-mesh that both codes took, VASP's gap with the supercell's PAW files differs from our DFT code's in HSE06 by +0.001 eV (+0.0%), and in DD-RSH-CAM by +0.015 eV (+0.7%).", "DD-RSH-CAM's share of exact exchange comes from the electronic permittivity in r²SCAN, and wasn't made self-consistent. Fitted to the screening in the random-phase approximation on r²SCAN's bands, its inverse range is 1.19 Å⁻¹.", "The search can still miss a lower structure. In 91 settled defects of a random sample, twelve further random starting structures at each charge that they held lowered the least energy at some Fermi level by over 0.1 eV in 11, in r²SCAN's first supercell. The median of those falls was 0.4 eV (17% of the gap), and the largest 1.9 eV. Counting unstable charges too, 27 of 424 states fell by over 0.1 eV. This record's values include no such further random structures.", "To scale any error here, 0.1 eV is 4.6% of this crystal's gap in HSE06. The tests and other runs of ours that the methods' notes cite mostly used earlier builds of the programs."], "on r²SCAN": ["Aligned by the mean electrostatic potential, HSE06's valence-band top lies 0.21 eV below r²SCAN's, and its conduction-band bottom 0.07 eV above r²SCAN's, whose gap is 1.87 eV with the supercell's settings. Unless it is said below, a deep level stays put while those edges move, so its depth changes by that edge's shift.", "With r²SCAN, VASP also relaxed the states that are stable or nearly so in a larger supercell, of 96 atoms whose images lie 14.2 Å apart, and corrected them likewise. That changed their energies by 0.00 eV at 0. The results include those changes, while the structures are the first cell's. Any other charge takes the change of the nearest one that was repeated. Counting from the valence-band top, the first cell alone gave no level in the gap.", "The defect is neutral at every Fermi level, with no level in the gap.", "At a charge of 0, it has 4 As at 2.47 Å, where Al had 4 As at 2.47 Å.", "These energies put the crystal 11 meV per atom above its competing phases of other formulas, which is within the functional's error, so it is taken as level with them, which narrows the chemical potentials' range or fixes them.", "With the Fermi level at the valence-band top, the formation energy is 2.11 eV at a charge of +2. By these runs that charge is never stable, and in a larger cell the defect may not keep it.", "The chemical potentials rest on energies at 0 K in r²SCAN, by our DFT code, of the elements, the host and any competing phases, each relaxed within its symmetry and searched for lower magnetic states in small cells. Those phases were picked from lists of known and predicted crystals by earlier calculations and learned potentials' estimates, so one may have been missed. Unmeasured cells that seem to be only the host with a little of the guest weren't counted.", "The formation energy depends only on the difference between the two chemical potentials, and other pairs may give the same."], "on HSE06": ["Our DFT code then relaxed the perfect cell and two of the defect's structures in HSE06, on the same lattice. The perfect cell's atoms moved by up to 0.01 Å, which gained 0.00 eV, and the defect's structures were given the same moves beforehand. The valence-band top and the gap of 2.15 eV are HSE06's by our DFT code for the crystal's own cell, whose atoms were relaxed likewise, but on a k-mesh and with its symmetry kept. That hardly changed the gap.", "At each structure's end our DFT code searched for a lower electronic state, with the net spin free. The atoms were held in that search, so it can miss a state that is lower only once they have moved. For the states that count it found none more than 0.03 eV lower.", "With r²SCAN, VASP also relaxed the states that are stable or nearly so in a larger supercell, of 96 atoms whose images lie 14.2 Å apart, and corrected them likewise. That changed their energies by 0.00 eV at 0. HSE06 wasn't run in that cell, and its energies at those charges are given the same changes. Any other charge takes the change of the nearest one that was repeated.", "The defect is neutral at every Fermi level, with no level found in the gap. No positive state was found to be stable in the gap. No negative state was found to be stable in the gap.", "Counting from the valence-band top, the study from r²SCAN's energies, in the same gap, has no level in the gap.", "At a charge of 0, it has 4 As at 2.48 Å, where Al had 4 As at 2.47 Å.", "The defect's own relaxation in HSE06 gained 0.07 eV at +2 and 0.00 eV at 0."], "on DD-RSH-CAM": ["Our DFT code then relaxed the perfect cell and two of the defect's structures in DD-RSH-CAM, on the same lattice. The perfect cell's atoms hardly moved. The valence-band top and the gap of 2.26 eV are DD-RSH-CAM's by our DFT code for the crystal's own cell, whose atoms were relaxed likewise, but on a k-mesh and with its symmetry kept. That hardly changed the gap. DD-RSH-CAM's share of exact exchange falls from 100% at short range to 11% at long range, which is the inverse of the crystal's electronic permittivity, and is half way between at 0.4 Å.", "At each structure's end our DFT code searched for a lower electronic state, with the net spin free. The atoms were held in that search, so it can miss a state that is lower only once they have moved. For the states that count it found none more than 0.03 eV lower.", "With r²SCAN, VASP also relaxed the states that are stable or nearly so in a larger supercell, of 96 atoms whose images lie 14.2 Å apart, and corrected them likewise. That changed their energies by 0.00 eV at 0. DD-RSH-CAM wasn't run in that cell, and its energies at those charges are given the same changes. Any other charge takes the change of the nearest one that was repeated.", "The defect is neutral at every Fermi level, with no level found in the gap. No positive state was found to be stable in the gap. No negative state was found to be stable in the gap.", "Counting from the valence-band top, the study from r²SCAN's energies, in HSE06's gap of 2.2 eV, has no level in the gap.", "At a charge of 0, it has 4 As at 2.47 Å, where Al had 4 As at 2.47 Å.", "The defect's own relaxation in DD-RSH-CAM gained 0.05 eV at +2 and 0.00 eV at 0."]}, "run_times": ["HSE06 single point, with a search for lower states, in our DFT code (48 atoms): 124 s on 8 vCPUs (AMD EPYC).", "HSE06 relaxation, with a search for lower states, in our DFT code, 3 runs (48 atoms): 80 to 218 s each on 8 vCPUs (AMD EPYC, Intel Xeon).", "HSE06 band edges of the host in our DFT code, 2 runs (8 atoms): 7 to 12 s each on 16 vCPUs (AMD EPYC).", "HSE06 relaxation of the host's own cell in our DFT code (8 atoms): 13 s on 8 vCPUs (AMD EPYC).", "DD-RSH-CAM single point, with a search for lower states, in our DFT code (48 atoms): 121 s on 8 vCPUs (AMD EPYC).", "DD-RSH-CAM relaxation, with a search for lower states, in our DFT code, 3 runs (48 atoms): 56 to 634 s each on 8 vCPUs (AMD EPYC, Intel Xeon).", "DD-RSH-CAM band edges of the host in our DFT code, 2 runs (8 atoms): 8 to 15 s each on 16 vCPUs (AMD EPYC).", "DD-RSH-CAM relaxation of the host's own cell in our DFT code (8 atoms): 19 s on 8 vCPUs (AMD EPYC).", "HSE06 single point of a reference in our DFT code, 2 runs (1 to 4 atoms): 11 to 23 s each on 8 vCPUs (AMD EPYC).", "r²SCAN single point, with a search for lower states, in our DFT code, 2 runs (48 atoms): 36 to 37 s each on 8 vCPUs (AMD EPYC).", "r²SCAN single point of a reference in our DFT code, 2 runs (1 to 4 atoms): 2 to 4 s each on 8 vCPUs (AMD EPYC)."]}